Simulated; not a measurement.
{"formula": "HgS", "space_group": "Pmn2_1", "property": "effective masses", "method": {"name": "r²SCAN+rVV10 without spin–orbit coupling or phonons, as the bare bands' conductivity masses, averaged over each edge's carriers at 300 K", "program": "The DFT code and BoltzTraP2 26.3.1", "known_error": "In our tests against HSE06 with spin–orbit coupling, r²SCAN's mean masses were 8% off for the electrons of 12 semiconductors and 13% off for the holes of nine, which were mostly too light."}, "notes": ["A carrier's mass is the harmonic mean over directions.", "The distance to the next band is the least at one k-point, among the states within 0.1 eV of the edge.", "Coordinates of k are in the reciprocal axes of the conventional cell.", "The remaining notes are on the crystal's structure and ground state.", "Without spin–orbit coupling, a narrow gap in r²SCAN+rVV10 of a compound of Sb, Te, Hg or Tl can be too wide as well as too narrow."], "caution": "The crystal's structure or ground state is in some doubt; see the notes after the results.", "values": {"electron_mass_mₑ": 0.24, "electron_masses_by_direction_mₑ": {"along a": 0.18, "along c": 0.24, "along b": 0.34}, "electron_density_of_states_mass_mₑ": 0.24, "effective_density_of_conduction_states_at_300_K_per_cm3": 3e+18, "conduction_bottom_at": "Γ", "distance_to_the_next_conduction_band_eV": 0.99, "hole_mass_mₑ": 0.83, "hole_masses_by_direction_mₑ": {"along c": 0.52, "along a": 0.69, "along b": 3.8}, "hole_density_of_states_mass_mₑ": 1.9, "effective_density_of_valence_states_at_300_K_per_cm3": 6.6e+19, "valence_top_at": "near k = (0, 0.47, 0.42)", "distance_to_the_next_valence_band_eV": 0.0}, "measured": ["Measured on HgS (β, F-43m): electron mass 0.028 m_e.", "Measured on HgS (zinc blende, F-43m): electron mass 0.05 m_e.", "Measured on HgS (sphalerite, F-43m): electron mass 0.045 m_e."], "structure": {"cell": {"a": 11.382, "b": 3.986, "c": 6.278}, "sites": [["Hg", "2a", 0, -0.0986, 0], ["Hg", "4b", 0.1738, 0.2445, 0.4045], ["S", "2a", 0, 0.6007, 0.3512], ["S", "4b", 0.1759, 0.1744, -0.163]], "relaxed_in": "r²SCAN+rVV10", "starting_structure": "a calculated one from the Alexandria database"}, "ground_state": {"method": "r²SCAN+rVV10", "program": "dft", "energy_above_hull_meV_per_atom": 82, "magnetic_order": "none"}, "notes_on_the_results": {"notes": ["The remaining notes are on the crystal's structure and ground state.", "The crystal's relaxation moved far from the starting structure.", "The crystal's strongest bonds, judged by their lengths, formed chains before its relaxation, and now form a three-dimensional network.", "The crystal lies 82 meV per atom above another structure of this formula, a measured one (COD 9012082) in space group P3_221."]}, "run_times": {"this_property": ["r²SCAN+rVV10 single point with band energies, 6 runs (12 atoms, 80 k-points): from 12 s (bands at 46 k-points) to 44 s (bands at 320 k-points) on 16 vCPUs (AMD EPYC), summing to 2.4 min.", "r²SCAN+rVV10 single point with band energies (12 atoms, 80 k-points, bands at 1 k-point): 24 s on 4 vCPUs (AMD EPYC).", "BoltzTraP2, band interpolation and Boltzmann transport (12 atoms, 5 bands, 775 irreducible k-points): 20 s on 4 vCPUs (Intel Xeon).", "Together these used 41 vCPU-minutes."]}}